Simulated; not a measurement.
{"formula": "C6H7IO3", "space_group": "P2_1", "property": "spin–orbit splittings at the band edges", "method": {"name": "r²SCAN with spin–orbit coupling", "program": "dft", "known_error": "In our tests on 11 semiconductors with no atom heavier than tellurium, r²SCAN's split-off energies were typically 5% under the measured ones (in Carrier and Wei, arXiv:cond-mat/0403409), while its gaps are usually too narrow, and its spin splittings have had only one test against measurement (Sakano et al., arXiv:1205.3005)."}, "notes": ["The bands, and so the gap, were made self-consistent with spin–orbit coupling, with no atom moved.", "Coordinates of k are in the reciprocal axes of the conventional cell.", "The remaining notes are on the crystal's structure and ground state.", "In a crystal of molecules, the gap in r²SCAN+rVV10 was typically 35 to 45% narrower than by G₀W₀ in our tests."], "structure": {"cell": {"a": 6.2, "b": 7.218, "c": 8.13, "beta": 100.29}, "sites": [["C", "2a", 0.0046, 0, 0.2349], ["C", "2a", 0.1018, 0.9335, 0.4116], ["C", "2a", 0.1705, 0.9791, 0.1189], ["C", "2a", 0.3184, 0.0297, 0.4706], ["C", "2a", 0.3894, 0.0641, 0.1869], ["C", "2a", 0.4529, 0.0824, 0.3665], ["H", "2a", 0.0266, 0.3654, 0.3957], ["H", "2a", 0.1066, 0.0366, -0.0044], ["H", "2a", 0.1375, 0.7845, 0.4019], ["H", "2a", 0.1392, 0.4142, 0.8102], ["H", "2a", 0.2194, 0.6904, 0.8109], ["H", "2a", 0.2004, 0.8312, 0.1003], ["H", "2a", 0.3858, 0.6381, 0.5874], ["O", "2a", 0.0528, 0.4596, 0.4836], ["O", "2a", 0.0629, 0.6883, 0.7611], ["O", "2a", 0.4853, 0.6153, 0.907], ["I", "2a", 0.4129, 0.0702, 0.7276]], "relaxed_in": "r²SCAN+rVV10", "starting_structure": "a measured one from the Crystallography Open Database"}, "values": {"r²SCAN_gap_without_the_coupling_eV": 2.79, "r²SCAN_gap_with_the_coupling_eV": 2.72, "valence_top_at": "near k = (0.5, 0, −0.42)", "conduction_bottom_at": "near k = (0.46, 0, −0.48)", "valence_spin_splitting_meV": 27, "valence_spin_splitting_coefficient_α_eV_Å": 0.22, "conduction_spin_splitting_meV": 1, "conduction_spin_splitting_coefficient_α_eV_Å": "under 0.05"}, "ground_state": {"method": "r²SCAN+rVV10", "program": "dft", "energy_above_hull_meV_per_atom": 261, "magnetic_order": "none"}, "notes_on_the_results": {"notes": ["Without the coupling, neither edge is a threefold level that lies clear of the other bands, so no split-off energy is given.", "Spins at the valence edge: the band's two branches lie 27 meV apart. The edge lies 0.065 Å⁻¹ from the zone-boundary point k = (0.5, 0, −0.5), where time reversal makes them meet, and 6.1 meV higher than the band there. Near that point they part by 2αk, with a linear coefficient α of 0.22 eV Å roughly along [1 0 −3] and next to nothing across it. The spins keep mostly to one axis, roughly along [1 0 3]. Their component along it makes up 98% of their squared length, with each direction of k weighted by its splitting squared. Rashba's pattern makes up 6% of the spins' squared length, with the same weights.", "Spins at the conduction edge: the band's two branches lie within 1 meV of each other. Near the zone-boundary point k = (0.5, 0, −0.5) they have no splitting that is linear in k, or one with a coefficient under 0.05 eV Å. The fit gives about 0.010, which is too small to be resolved here.", "The remaining notes are on the crystal's structure and ground state.", "Its volume ends 8% smaller than in the measured structure from which it began. The calculation leaves out thermal and zero-point expansion."]}, "run_times": {"this_property": ["r²SCAN single point (34 atoms, 30 k-points): 29 s on 4 vCPUs (Intel Xeon).", "r²SCAN single point (34 atoms, 120 k-points): 11 s on 16 vCPUs (AMD EPYC).", "r²SCAN single point with band energies, 3 runs (34 atoms, 30 k-points): from 8 s (bands at 20 k-points) to 15 s (bands at 74 k-points) on 16 vCPUs, summing to 33 s.", "r²SCAN+SOC single point with band energies (34 atoms, 30 k-points, with a search for the band edges over many further k-points): 67 s on 16 vCPUs (AMD EPYC).", "Together these used 32 vCPU-minutes."]}}